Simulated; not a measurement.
{"formula": "Hf3Pd4As4", "space_group": "Pm", "property": "Seebeck coefficient against doping and temperature", "of": {"carriers": "electrons"}, "method": {"name": "Boltzmann equation at a constant relaxation time, on HSE06's bands with spin–orbit coupling, as our own script fitted them to its levels and r²SCAN's", "program": "The DFT code and BoltzTraP2 26.3.1", "known_error": "In our tests on five undoped semimetals at 300 K, it had the wrong sign in two, and missed the measured coefficients by 8 to 79 μV/K, while it gave another, Fe₂VAl, a false gap of about 1 eV. In later tests with the DFT code on ScAs and WSi₂, whose bands overlap by over 1 eV, it had the right signs, and missed their small coefficients by up to 7 μV/K. Our only test on a doped crystal whose bands overlap by over 0.1 eV in r²SCAN was Cu₃SbSe₄, which is really a semiconductor, and there it missed measured coefficients by up to 370 μV/K."}, "notes": ["BoltzTraP2 interpolated the bands from 717 k-points that symmetry leaves distinct, and misses further points near the edges by about 1 meV.", "Each mass is that of one parabolic band with as many electrons and the same conductivity or Seebeck coefficient. Those are of the electrons alone, and count the undoped crystal's own among them.", "The values without an axis are for grains of all orientations side by side. In so low a symmetry the axes are the conductivity's principal ones, which are found anew at each doping and temperature.", "While one sign of carrier conducts, the coefficient depends on how the relaxation time changes with energy, and not on its length. The second set of values has scattering in proportion to the density of states, which in doped crystals missed measurements by more, nearly always falling short, and sometimes had the wrong sign. Among undoped semimetals it had the measured sign in CoSi, NbP, NbAs, TaAs and ScAs, but on r²SCAN's bands not in Fe₂VAl.", "Doping only moves the Fermi level in the static crystal's bands, which is crude at 10²¹ per cm³. Phonon drag and polarons are left out, and whether the crystal can be so doped or so heated isn't calculated."], "caution": "Some of these results are doubtful; see the notes after them.", "values": {"net_doping_per_cm3": [1e+18, 1e+19, 1e+20, 1e+21], "seebeck_coefficient_microvolt_per_K": {"300 K": [-13, -13, -15, -14], "600 K": [-7, -8, -15, -27], "900 K": [0, -1, -8, -37]}, "seebeck_coefficient_with_scattering_by_density_of_states_microvolt_per_K": {"300 K": [-1, -2, -5, 5], "600 K": [2, 2, 0, 9], "900 K": [3, 3, 3, 12]}, "seebeck_coefficient_by_axis_microvolt_per_K": {"best conducting": {"300 K": [-16, -16, -17, -17], "600 K": [-10, -11, -17, -31], "900 K": [3, 2, -7, -38]}, "second": {"300 K": [-5, -5, -14, -11], "600 K": [-1, -2, -14, -25], "900 K": [-4, -4, -15, -38]}, "third": {"300 K": [-21, -21, -16, -8], "600 K": [-14, -14, -10, -15], "900 K": [-3, -3, -1, -32]}}, "conductivity_over_relaxation_time_1e18_per_ohm_m_s": {"300 K": [21, 21, 22, 33], "600 K": [23, 23, 23, 33], "900 K": [25, 25, 25, 33]}, "conductivity_over_relaxation_time_by_axis_1e18_per_ohm_m_s": {"best conducting": {"300 K": [31, 31, 33, 50], "600 K": [33, 33, 34, 51], "900 K": [37, 37, 38, 51]}, "second": {"300 K": [22, 22, 23, 39], "600 K": [24, 24, 24, 38], "900 K": [25, 25, 26, 37]}, "third": {"300 K": [10, 10, 11, 8.7], "600 K": [11, 11, 11, 10], "900 K": [12, 12, 12, 12]}}, "undoped_seebeck_coefficient_microvolt_per_K": {"300 K": -13, "600 K": -7, "900 K": 0}, "undoped_seebeck_coefficient_with_scattering_by_density_of_states_microvolt_per_K": {"300 K": -1, "600 K": 2, "900 K": 3}, "undoped_seebeck_coefficient_by_axis_microvolt_per_K": {"best conducting": {"300 K": -16, "600 K": -10, "900 K": 3}, "second": {"300 K": -5, "600 K": -1, "900 K": -3}, "third": {"300 K": -21, "600 K": -14, "900 K": -3}}, "undoped_conductivity_over_relaxation_time_1e18_per_ohm_m_s": {"300 K": 21, "600 K": 23, "900 K": 25}, "undoped_conductivity_over_relaxation_time_by_axis_1e18_per_ohm_m_s": {"best conducting": {"300 K": 31, "600 K": 33, "900 K": 37}, "second": {"300 K": 22, "600 K": 24, "900 K": 25}, "third": {"300 K": 9.9, "600 K": 11, "900 K": 12}}, "undoped_carriers_of_each_sign_per_cm3": {"300 K": 1.7e+20, "600 K": 2e+20, "900 K": 2.6e+20}, "fermi_level_above_the_conduction_band_bottom_eV": {"300 K": [0.13, 0.13, 0.16, 0.37], "600 K": [0.12, 0.13, 0.15, 0.36], "900 K": [0.12, 0.12, 0.15, 0.35]}, "conductivity_mass_in_electron_masses": {"300 K": [0.51, 0.51, 0.54, 0.88], "600 K": [0.57, 0.57, 0.6, 0.91], "900 K": [0.66, 0.67, 0.69, 0.98]}, "seebeck_mass_in_electron_masses": {"300 K": [0.81, 0.81, 0.81, 0.61], "600 K": [0.78, 0.78, 0.77, 0.67], "900 K": [0.76, 0.76, 0.76, 0.73]}, "highest_power_factor_over_relaxation_time_1e10_W_per_m_K2_s": {"300 K": 0.63, "600 K": 2.4, "900 K": 4.5}, "doping_at_that_power_factor_per_cm3": {"300 K": 1e+21, "600 K": 1e+21, "900 K": 1e+21}, "seebeck_coefficient_at_that_power_factor_microvolt_per_K": {"300 K": -14, "600 K": -27, "900 K": -37}, "overlap_of_these_bands_eV": 0.37}, "structure": {"cell": {"a": 6.593, "b": 3.894, "c": 7.689, "beta": 90.56}, "sites": [["Hf", "1a", 0, 0, 0], ["Hf", "1a", 0.4949, 0, 0.1302], ["Hf", "1b", 0.5782, 0.5, 0.5094], ["Pd", "1a", 0.4103, 0, 0.7562], ["Pd", "1a", 0.8945, 0, 0.3808], ["Pd", "1b", 0.1898, 0.5, 0.2571], ["Pd", "1b", 0.6767, 0.5, 0.8796], ["As", "1a", 0.2965, 0, 0.445], ["As", "1a", 0.818, 0, 0.6942], ["As", "1b", 0.27, 0.5, 0.9343], ["As", "1b", 0.7831, 0.5, 0.1934]], "relaxed_in": "r²SCAN", "starting_structure": "a calculated one from the Open Quantum Materials Database"}, "ground_state": {"method": "r²SCAN", "program": "dft", "energy_above_hull_meV_per_atom": 0, "magnetic_order": "none"}, "notes_on_the_results": {"notes": ["The bands are r²SCAN's, corrected by a fit to HSE06's own levels at 54 k-points. Near the edges the fit misses a point that is left out of it by about 14 meV, on average.", "The bands have an overlap of 0.37 eV, against an overlap of 0.27 eV in r²SCAN with spin–orbit coupling. A narrow gap or an overlap can change much with the method, and these results with it. HSE06 was made self-consistent on a thin k-mesh, which can widen a narrow gap by about 0.05 eV.", "Within 0.3 eV of their bottom, the conduction bands have minima at a point near k = (0.1, 0, −0.37) (2 valleys, in one spin–orbit branch). Here k is in the reciprocal axes of the conventional cell. Valleys with a barrier of under 15 meV between them count as one. Where the coupling parts the spins, a valley that is named for a point may lie beside it.", "If the real crystal has a gap, even HSE06 may leave it too narrow or closed, since the structure was relaxed without one, which can move the bonds that set it.", "The undoped crystal's own electrons and holes change the coefficient by 10 μV/K or more up to 10²⁰ per cm³ at 300 K, up to 10²¹ at 600 K and up to 10²¹ at 900 K, and the second set's often at heavier doping and lower temperature too. Those values hang on the overlap, and on giving electrons and holes the same relaxation time.", "The undoped values hang on the overlap, and the coefficient above all on the assumption that electrons and holes have the same relaxation time. At 600 K the two sets disagree even in its sign, so the bands alone don't settle it.", "The highest power factor is sought among the dopings of 10¹⁷ to 10²¹ per cm³ that give the coefficient the carriers' own sign, and leave the Fermi level within 0.5 eV of the overlap. At 300, 600 and 900 K it is still rising at one of those limits. At 300, 600 and 900 K its coefficient is under 100 μV/K in size, so the carriers' own conduction of heat would leave a poor thermoelectric."]}, "run_times": {"this_property": ["r²SCAN+SOC single point with band energies, 15 runs (11 atoms, 270 k-points): from 54 s (bands at 60 k-points) to 4.8 min (bands at 66 k-points) on 16 vCPUs, summing to 34 min.", "Gaussian-process model of a hybrid's correction to the bands, 4 runs: 3 to 5 s each on 4 vCPUs (AMD EPYC), summing to 16 s.", "HSE06+SOC single point with band energies, 7 runs (11 atoms, 30 k-points, bands at 6 k-points, light settings): 98 s to 4.2 min each on 32 vCPUs, summing to 24 min.", "BoltzTraP2, band interpolation and Boltzmann transport (11 atoms, 18 bands, 717 irreducible k-points): 45 s on 4 vCPUs (AMD EPYC).", "BoltzTraP2, band interpolation and search for valleys (11 atoms, 18 bands, 717 irreducible k-points): 30 s on 4 vCPUs (AMD EPYC).", "Together these used 22 vCPU-hours."]}}